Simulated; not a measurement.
{"subject": "A step of wet etching: the Si–O bond of Si(OSiH₃)₂F–OSiH₃, attacked in water by HF₂⁻, with 3 further water molecules", "context": "The cluster is a free molecule that stands for one site of SiO₂, with no lattice to hold it. The etchant is met in buffered and dilute HF. Clusters and etchants are crossed systematically, so this needn't be a workable etch, and one step's rate isn't a film's etch rate.", "cluster_smiles": "F[Si:1](O[SiH3])(O[SiH3])[O:2][SiH3]", "etchant_smiles": "[F-:3].F", "numbered_atoms": "1 is the centre, 2 leaves it, and 3 or an atom like it attacks. Protons on N, O, S and halogens are free to move, so the names are of the starting forms.", "total_charge": -1, "method": {"search": "A learned potential (OrbMol-v2), with a correction for the solvent that we fitted to DFT, searched at random for the complexes, intermediates and saddles, with protons passing directly or by way of the other molecules. It kept only paths on which the named etchant breaks the named bond, though a water may bind the centre too, and which leave the cluster's other bonds whole. So an attack by another of the molecules, on another bond or on a capping group may be faster. Most of that search ran on a quicker network that we taught to copy the potential, which then refined the lowest. All structures are closed shells, so no path by way of radicals, or of the solid's own electrons and holes, was searched.", "structures_and_vibrations": "B3LYP-D4 in PySCF, in a C-PCM continuum of water with SMD's radii (but at least 2 Å for metals), then converged the lowest candidates, followed each saddle downhill to both its ends by relaxations in short steps, and gave the vibrations, by differences of its forces. Its basis is def2-SVP on H to F, and def2-TZVP on heavier atoms without the main groups' f functions, with diffuse functions on N, chalcogens and halogens. Every structure, vibration and energy here is from DFT or beyond. ", "energies": "Final energies are single points by PySCF, in the def2-TZVPD basis with density fitting, in SMD's continuum of water at 25 °C, with SMD18's radii for Br and I and at least 2 Å for each metal. Elements past Kr have def2's scalar-relativistic core potentials, and there is no other relativity, no spin–orbit coupling and no counterpoise correction. The second continuum is C-PCM, with 1.2 times the van der Waals radii (1.32 Å for H, and at least 2.4 Å for metals) and no surface tensions. The values in a vacuum are on the same structures. There most ions with two or more negative charges don't bind their last electrons, which only the basis holds in. CCSD(T) is a composite estimate of its basis limit in a vacuum, with ωB97M-V's solvation energy added: Hartree–Fock in quadruple zeta, MP2's correlation extrapolated from triple and quadruple zeta (both by PySCF), and Psi4's DLPNO-CCSD(T) less its local MP2 in triple zeta, with its normal cut-offs, but for a tight one on pairs and looser ones on triples. The bases are jun-cc-pV(n+d)Z for H, B to F and Al to Cl, cc-pwCVnZ for the d block, and aug-cc-pwCVnZ less its highest diffuse shell for the heavier p block, with core potentials from Cu on. The d block's outer cores and the heavier p block's d shells are correlated, and other cores are frozen. On 14 small reactions of ours, the local approximation was 0.014 eV (0.6% of their mean size) from canonical CCSD(T) on average, and at most 0.04 eV (3%), and bound every complex a little too weakly.", "charges_and_bond_orders": "Charges, Wiberg's bond orders (both in intrinsic atomic orbitals) and frontier levels are ωB97M-V's in SMD. Atoms are numbered by their lines in that point's own structure, and angles are in degrees.", "free_energies": "A free energy adds to each method's energy the zero-point and thermal terms of a rigid rotor and harmonic oscillator, with Grimme's free-rotor entropy for soft modes, at 1 mol/L. Each state is the lowest arrangement that was found for it, with no symmetry number or entropy of conformers, so values are for one bond. Changes of conformer and of hydrogen bonds, the moves of protons away from an intermediate's centre or within the reactants' and products' complexes, and a metal's uptake of water are all taken to be fast.", "barriers_and_rates": "The barrier is the largest rise in free energy along the path, from the separate reactants, their complex, or any intermediate that is reached before that rise's top. B3LYP-D4, with estimated thermal terms, judges which minima off the path are so reached. But where such a minimum seemed deep enough to raise the barrier, and its way in lay within about 30 kJ/mol of that top, ωB97M-V at 25 °C settles it for all methods. Every method's barrier is along the path that is lowest by ωB97M-V, which needn't be its own lowest. Rates are Eyring's, with no tunnelling or recrossing. The continuum is that of pure water at 25 °C at every temperature, which is a rough stand-in for a hot or concentrated bath, and its own entropy is counted in the energy. Bringing molecules together costs a gas's entropy here, so a barrier from the separate reactants probably grows too fast with temperature, by roughly 15 kJ/mol in 100 K, and these rates give no reliable activation energy."}, "known_errors": "These calculations missed their check against measurements, in every method. On 31 measured rates of molecules in water, ωB97M-V's barriers are 13 kJ/mol (17%) off on average, which is over a hundredfold in rate. It orders 49 of 53 clearly different pairs of molecules' rates rightly, but its differences are about as far off as the measured ones are large. Against 19 etch rates of Si, Ge and their compounds, each taken as one site's barrier, it's 27 kJ/mol (30%) off, and orders only 16 of 21 clear pairs rightly, so it doesn't predict selectivities. Its 22 activation energies are 30 kJ/mol (51%) too low on average. No molecule tested an oxidation, fluoride's attack on Si, or any bond of Si or Ge but Si–O, and nothing tested HfO₂, ZrO₂, a low-k film or any III–V compound but AlN. For Si–O bonds, ωB97M-V's barriers are 13 kJ/mol (19%) too high on average for four methylsiloxanes with H₃O⁺ and OH⁻, but 30 (30%) too low against six etch rates of silica. In our own tests, three new searches in place of the one, with an earlier and less thorough way of following them up, moved 102 barriers by 4 kJ/mol (6%) on average, 13 of them by over 10, and by at most 26. Converging and vibrating the structures again in a triple-zeta basis on every atom moved 21 smaller cases' barriers by 1.2 kJ/mol (1.4%) on average, and by at most 4. The forces leave out the grid's response. Adding it, on a finer grid, moved 34 structures' free energies by 0.3 kJ/mol on average (0.4% of a typical barrier), and by at most 3.", "separate_reactants": {"about": "The zero of every level is the cluster alone at 1 mol/L, and the etchant together with its waters at 1 mol/L, each in the continuum. The etchant's waters are arranged as in a further search, for forms with fewer hydrogen bonds, whose softer vibrations lower the free energy. ", "cluster": {"centre": "Si2", "centre's_charge": 2.02, "centre's_neighbours": [{"atoms": "Si2–O7", "group": "O(Si), which leaves", "length_ang": 1.605, "bond_order": 0.75, "charge": -1.02, "hydrogen_bonds_accepted": 0}, {"atoms": "Si2–F1", "group": "F", "length_ang": 1.605, "bond_order": 0.63, "charge": -0.58, "hydrogen_bonds_accepted": 0, "angle_from_the_leaving_atom": 107}, {"atoms": "Si2–O3", "group": "O(Si)", "length_ang": 1.606, "bond_order": 0.75, "charge": -1.02, "hydrogen_bonds_accepted": 0, "angle_from_the_leaving_atom": 112}, {"atoms": "Si2–O5", "group": "O(Si)", "length_ang": 1.606, "bond_order": 0.75, "charge": -1.02, "hydrogen_bonds_accepted": 0, "angle_from_the_leaving_atom": 112}], "highest_filled_eV": -11.24, "lowest_empty_eV": 0.705}, "etchant_with_its_waters": {"molecules": "HF₂⁻ + 3 H₂O", "highest_filled_eV": -11.33, "imaginary_modes_counted_as_real_per_cm": ["52i"]}}, "mechanism": "associative: the centre takes a new group, and the bond breaks afterwards", "lowest_path_found": [{"point": "the reactants' complex", "molecules": "Si₄H₉O₃F + HF₂⁻ + 3 H₂O", "free_energy_at_25_C_kJ_per_mol": {"ωB97M-V": 29.6, "PBE0-D3(BJ)": 35.1, "r²SCAN-D4": 25.0, "LC-ωPBE-D3(BJ)": 36.0, "CCSD(T)": 38.4, "ωB97M-V in C-PCM": 38.2}, "energy_without_thermal_terms_by_ωB97M-V_kJ_per_mol": -46.1, "centre": "Si2", "centre's_charge": 2.0, "centre's_neighbours": [{"atoms": "Si2–O7", "group": "O(Si), which leaves", "length_ang": 1.605, "bond_order": 0.75, "charge": -1.01, "hydrogen_bonds_accepted": 0}, {"atoms": "Si2–F1", "group": "F", "length_ang": 1.61, "bond_order": 0.62, "charge": -0.58, "hydrogen_bonds_accepted": 0, "angle_from_the_leaving_atom": 106}, {"atoms": "Si2–O3", "group": "O(Si)", "length_ang": 1.615, "bond_order": 0.74, "charge": -1.01, "hydrogen_bonds_accepted": 1, "angle_from_the_leaving_atom": 113}, {"atoms": "Si2–O5", "group": "O(Si)", "length_ang": 1.604, "bond_order": 0.76, "charge": -1.01, "hydrogen_bonds_accepted": 0, "angle_from_the_leaving_atom": 114}]}, {"point": "saddle 1", "what": "Between the two ends of its descents, Si2–F10 forms.", "unstable_mode_per_cm": "96i", "that_mode_mostly_changes": ["Si2–F10"], "free_energy_at_25_C_kJ_per_mol": {"ωB97M-V": 45.9, "PBE0-D3(BJ)": 53.8, "r²SCAN-D4": 39.5, "LC-ωPBE-D3(BJ)": 55.8, "CCSD(T)": 59.8, "ωB97M-V in C-PCM": 43.4}, "energy_without_thermal_terms_by_ωB97M-V_kJ_per_mol": -41.6, "centre": "Si2", "centre's_charge": 1.97, "centre's_neighbours": [{"atoms": "Si2–O7", "group": "O(Si), which leaves", "length_ang": 1.619, "bond_order": 0.72, "charge": -1.01, "hydrogen_bonds_accepted": 0}, {"atoms": "Si2–F1", "group": "F", "length_ang": 1.637, "bond_order": 0.58, "charge": -0.61, "hydrogen_bonds_accepted": 0, "angle_from_the_leaving_atom": 101}, {"atoms": "Si2–O3", "group": "O(Si)", "length_ang": 1.62, "bond_order": 0.74, "charge": -1.01, "hydrogen_bonds_accepted": 0, "angle_from_the_leaving_atom": 117}, {"atoms": "Si2–O5", "group": "O(Si)", "length_ang": 1.621, "bond_order": 0.74, "charge": -1.01, "hydrogen_bonds_accepted": 0, "angle_from_the_leaving_atom": 116}, {"atoms": "Si2–F10", "group": "F", "length_ang": 2.373, "bond_order": 0.13, "charge": -0.64, "hydrogen_bonds_accepted": 2, "angle_from_the_leaving_atom": 81}]}, {"point": "intermediate 1", "what": "an adduct", "molecules": "Si₄H₉O₃F₂⁻ + HF + 3 H₂O", "free_energy_at_25_C_kJ_per_mol": {"ωB97M-V": 22.9, "PBE0-D3(BJ)": 29.3, "r²SCAN-D4": 17.2, "LC-ωPBE-D3(BJ)": 31.3, "CCSD(T)": 33.7, "ωB97M-V in C-PCM": 19.8}, "energy_without_thermal_terms_by_ωB97M-V_kJ_per_mol": -67.0, "centre": "Si2", "centre's_charge": 1.93, "centre's_neighbours": [{"atoms": "Si2–O7", "group": "O(Si), which leaves", "length_ang": 1.676, "bond_order": 0.66, "charge": -1.0, "hydrogen_bonds_accepted": 1}, {"atoms": "Si2–F1", "group": "F", "length_ang": 1.764, "bond_order": 0.43, "charge": -0.62, "hydrogen_bonds_accepted": 0, "angle_from_the_leaving_atom": 89}, {"atoms": "Si2–O3", "group": "O(Si)", "length_ang": 1.661, "bond_order": 0.69, "charge": -1.02, "hydrogen_bonds_accepted": 0, "angle_from_the_leaving_atom": 120}, {"atoms": "Si2–O5", "group": "O(Si)", "length_ang": 1.676, "bond_order": 0.66, "charge": -1.0, "hydrogen_bonds_accepted": 1, "angle_from_the_leaving_atom": 120}, {"atoms": "Si2–F9", "group": "F", "length_ang": 1.689, "bond_order": 0.51, "charge": -0.64, "hydrogen_bonds_accepted": 0, "angle_from_the_leaving_atom": 91}]}, {"point": "saddle 2", "what": "Between the two ends of its descents, Si2–F10 forms, H23 moves from O12 to O7, H25 moves from O13 to O12 and H27 moves from F10 to O13.", "unstable_mode_per_cm": "197i", "that_mode_mostly_changes": ["O13–H27", "Si2–F10", "F10–H27"], "free_energy_at_25_C_kJ_per_mol": {"ωB97M-V": 54.3, "PBE0-D3(BJ)": 67.2, "r²SCAN-D4": 45.1, "LC-ωPBE-D3(BJ)": 64.8, "CCSD(T)": 74.0, "ωB97M-V in C-PCM": 61.2}, "energy_without_thermal_terms_by_ωB97M-V_kJ_per_mol": -30.9, "centre": "Si2", "centre's_charge": 1.9, "centre's_neighbours": [{"atoms": "Si2–O7", "group": "O(Si), which leaves", "length_ang": 1.739, "bond_order": 0.56, "charge": -1.0, "hydrogen_bonds_accepted": 1}, {"atoms": "Si2–F1", "group": "F", "length_ang": 1.697, "bond_order": 0.52, "charge": -0.63, "hydrogen_bonds_accepted": 0, "angle_from_the_leaving_atom": 166}, {"atoms": "Si2–O3", "group": "O(Si)", "length_ang": 1.714, "bond_order": 0.58, "charge": -1.01, "hydrogen_bonds_accepted": 1, "angle_from_the_leaving_atom": 97}, {"atoms": "Si2–O5", "group": "O(Si)", "length_ang": 1.721, "bond_order": 0.57, "charge": -1.01, "hydrogen_bonds_accepted": 0, "angle_from_the_leaving_atom": 90}, {"atoms": "Si2–F9", "group": "F", "length_ang": 1.684, "bond_order": 0.53, "charge": -0.63, "hydrogen_bonds_accepted": 0, "angle_from_the_leaving_atom": 89}, {"atoms": "Si2–F10", "group": "FH", "length_ang": 2.145, "bond_order": 0.23, "charge": -0.53, "hydrogen_bonds_accepted": 0, "angle_from_the_leaving_atom": 84}], "other_changing_bonds": [{"atoms": "F10–H27", "length_ang": 1.12, "bond_order": 0.42}, {"atoms": "O13–H27", "length_ang": 1.234, "bond_order": 0.4}], "other_imaginary_modes_counted_as_real_per_cm": ["7i"]}, {"point": "intermediate 2", "what": "an adduct", "molecules": "Si₄H₁₀O₃F₃⁻ + 3 H₂O", "free_energy_at_25_C_kJ_per_mol": {"ωB97M-V": 26.4, "PBE0-D3(BJ)": 40.4, "r²SCAN-D4": 21.7, "LC-ωPBE-D3(BJ)": 38.4, "CCSD(T)": 42.0, "ωB97M-V in C-PCM": 26.6}, "energy_without_thermal_terms_by_ωB97M-V_kJ_per_mol": -72.6, "centre": "Si2", "centre's_charge": 1.92, "centre's_neighbours": [{"atoms": "Si2–O7", "group": "OH(Si), which leaves", "length_ang": 1.925, "bond_order": 0.37, "charge": -0.84, "hydrogen_bonds_accepted": 0}, {"atoms": "Si2–F1", "group": "F", "length_ang": 1.689, "bond_order": 0.52, "charge": -0.63, "hydrogen_bonds_accepted": 0, "angle_from_the_leaving_atom": 178}, {"atoms": "Si2–O3", "group": "O(Si)", "length_ang": 1.734, "bond_order": 0.54, "charge": -1.01, "hydrogen_bonds_accepted": 0, "angle_from_the_leaving_atom": 85}, {"atoms": "Si2–O5", "group": "O(Si)", "length_ang": 1.75, "bond_order": 0.55, "charge": -1.01, "hydrogen_bonds_accepted": 1, "angle_from_the_leaving_atom": 89}, {"atoms": "Si2–F9", "group": "F", "length_ang": 1.704, "bond_order": 0.51, "charge": -0.64, "hydrogen_bonds_accepted": 0, "angle_from_the_leaving_atom": 87}, {"atoms": "Si2–F10", "group": "F", "length_ang": 1.711, "bond_order": 0.49, "charge": -0.61, "hydrogen_bonds_accepted": 1, "angle_from_the_leaving_atom": 88}]}, {"point": "saddle 3", "what": "Between the two ends of its descents, Si2–O7 breaks.", "unstable_mode_per_cm": "52i", "that_mode_mostly_changes": ["Si2–O7"], "free_energy_at_25_C_kJ_per_mol": {"ωB97M-V": 29.6, "PBE0-D3(BJ)": 45.8, "r²SCAN-D4": 26.2, "LC-ωPBE-D3(BJ)": 47.8, "CCSD(T)": 41.4, "ωB97M-V in C-PCM": 32.6}, "energy_without_thermal_terms_by_ωB97M-V_kJ_per_mol": -58.6, "centre": "Si2", "centre's_charge": 1.96, "centre's_neighbours": [{"atoms": "Si2–O7", "group": "OH(Si), which leaves", "length_ang": 2.713, "bond_order": 0.09, "charge": -0.9, "hydrogen_bonds_accepted": 0}, {"atoms": "Si2–F1", "group": "F", "length_ang": 1.705, "bond_order": 0.5, "charge": -0.6, "hydrogen_bonds_accepted": 1, "angle_from_the_leaving_atom": 81}, {"atoms": "Si2–O3", "group": "O(Si)", "length_ang": 1.686, "bond_order": 0.64, "charge": -1.02, "hydrogen_bonds_accepted": 0, "angle_from_the_leaving_atom": 76}, {"atoms": "Si2–O5", "group": "O(Si)", "length_ang": 1.661, "bond_order": 0.66, "charge": -1.03, "hydrogen_bonds_accepted": 0, "angle_from_the_leaving_atom": 177}, {"atoms": "Si2–F9", "group": "F", "length_ang": 1.688, "bond_order": 0.53, "charge": -0.62, "hydrogen_bonds_accepted": 0, "angle_from_the_leaving_atom": 84}, {"atoms": "Si2–F10", "group": "F", "length_ang": 1.68, "bond_order": 0.54, "charge": -0.59, "hydrogen_bonds_accepted": 1, "angle_from_the_leaving_atom": 75}]}, {"point": "the products' complex", "molecules": "Si₃H₆O₂F₃⁻ + SiH₄O + 3 H₂O", "free_energy_at_25_C_kJ_per_mol": {"ωB97M-V": 12.8, "PBE0-D3(BJ)": 20.2, "r²SCAN-D4": 7.7, "LC-ωPBE-D3(BJ)": 25.9, "CCSD(T)": 21.1, "ωB97M-V in C-PCM": 14.9}, "energy_without_thermal_terms_by_ωB97M-V_kJ_per_mol": -81.7, "centre": "Si2", "centre's_charge": 1.99, "centre's_neighbours": [{"atoms": "Si2–O7", "group": "OH(Si), which leaves", "length_ang": 4.253, "bond_order": 0, "charge": -0.9, "hydrogen_bonds_accepted": 1}, {"atoms": "Si2–F1", "group": "F", "length_ang": 1.64, "bond_order": 0.6, "charge": -0.6, "hydrogen_bonds_accepted": 0}, {"atoms": "Si2–O3", "group": "O(Si)", "length_ang": 1.67, "bond_order": 0.66, "charge": -1.01, "hydrogen_bonds_accepted": 1}, {"atoms": "Si2–O5", "group": "O(Si)", "length_ang": 1.653, "bond_order": 0.69, "charge": -1.02, "hydrogen_bonds_accepted": 0}, {"atoms": "Si2–F9", "group": "F", "length_ang": 1.725, "bond_order": 0.48, "charge": -0.63, "hydrogen_bonds_accepted": 0}, {"atoms": "Si2–F10", "group": "F", "length_ang": 1.708, "bond_order": 0.49, "charge": -0.62, "hydrogen_bonds_accepted": 1}]}], "barrier": {"at_25_C_kJ_per_mol": {"ωB97M-V": 54.3, "PBE0-D3(BJ)": 67.2, "r²SCAN-D4": 45.1, "LC-ωPBE-D3(BJ)": 64.8, "CCSD(T)": 74.0, "ωB97M-V in C-PCM": 61.2}, "range_over_the_methods_kJ_per_mol": 28.9, "that_range_as_percent_of_ωB97M-V's_barrier": 53, "by_ωB97M-V_it_runs": "from the separate reactants to saddle 2", "its_parts_by_ωB97M-V_kJ_per_mol": {"energy_in_a_vacuum": -39.6, "the_continuum": 8.6, "zero_point_energy": 12.0, "thermal_enthalpy": -10.2, "minus_T_times_entropy": 83.5}, "the_same_rise_by_the_structures'_B3LYP-D4_kJ_per_mol": 83.1}, "rates": [{"celsius": 25, "barrier_by_ωB97M-V_kJ_per_mol": 54.3, "log10_of_the_rate_per_second_with_1_mol_per_L_of_etchant": {"ωB97M-V": 3.3, "PBE0-D3(BJ)": 1.0, "r²SCAN-D4": 4.9, "LC-ωPBE-D3(BJ)": 1.4, "CCSD(T)": -0.2, "ωB97M-V in C-PCM": 2.1}, "log10_of_the_dilute_rate_constant_from_the_separate_reactants_by_ωB97M-V_L_per_mol_s": 3.3}, {"celsius": 80, "barrier_by_ωB97M-V_kJ_per_mol": 68.1, "log10_of_the_rate_per_second_with_1_mol_per_L_of_etchant": {"ωB97M-V": 2.8, "PBE0-D3(BJ)": 0.9, "r²SCAN-D4": 4.2, "LC-ωPBE-D3(BJ)": 1.2, "CCSD(T)": -0.1, "ωB97M-V in C-PCM": 1.8}}], "another_path": {"mechanism": "associative: the centre takes a new group, and the bond breaks afterwards", "points": ["the reactants' complex", "saddle 1", "intermediate 1", {"point": "saddle 4", "what": "Between the two ends of its descents, H26 moves from O12 to O7 and H29 moves from F10 to O12.", "unstable_mode_per_cm": "105i", "that_mode_mostly_changes": ["O12–H26", "O7–H26"], "free_energy_at_25_C_kJ_per_mol": {"ωB97M-V": 57.3, "PBE0-D3(BJ)": 57.5, "r²SCAN-D4": 48.3, "LC-ωPBE-D3(BJ)": 58.5, "CCSD(T)": 69.3, "ωB97M-V in C-PCM": 64.4}, "energy_without_thermal_terms_by_ωB97M-V_kJ_per_mol": -17.5, "centre": "Si2", "centre's_charge": 1.97, "centre's_neighbours": [{"atoms": "Si2–O7", "group": "OH(Si), which leaves", "length_ang": 1.88, "bond_order": 0.41, "charge": -0.88, "hydrogen_bonds_accepted": 0}, {"atoms": "Si2–F1", "group": "F", "length_ang": 1.632, "bond_order": 0.6, "charge": -0.59, "hydrogen_bonds_accepted": 0, "angle_from_the_leaving_atom": 86}, {"atoms": "Si2–O3", "group": "O(Si)", "length_ang": 1.637, "bond_order": 0.71, "charge": -1.02, "hydrogen_bonds_accepted": 0, "angle_from_the_leaving_atom": 91}, {"atoms": "Si2–O5", "group": "O(Si)", "length_ang": 1.65, "bond_order": 0.67, "charge": -1.01, "hydrogen_bonds_accepted": 0, "angle_from_the_leaving_atom": 85}, {"atoms": "Si2–F9", "group": "F", "length_ang": 1.685, "bond_order": 0.53, "charge": -0.63, "hydrogen_bonds_accepted": 0, "angle_from_the_leaving_atom": 175}], "other_changing_bonds": [{"atoms": "O7–H26", "length_ang": 1.116, "bond_order": 0.51}, {"atoms": "F10–H29", "length_ang": 1.435, "bond_order": 0.2}, {"atoms": "O12–H26", "length_ang": 1.319, "bond_order": 0.32}, {"atoms": "O12–H29", "length_ang": 1.032, "bond_order": 0.64}], "other_imaginary_modes_counted_as_real_per_cm": ["8i"]}, {"point": "intermediate 3", "what": "an adduct", "molecules": "Si₄H₁₀O₃F₂ + F⁻ + 3 H₂O", "free_energy_at_25_C_kJ_per_mol": {"ωB97M-V": 39.4, "PBE0-D3(BJ)": 46.4, "r²SCAN-D4": 35.7, "LC-ωPBE-D3(BJ)": 44.7, "CCSD(T)": 48.7, "ωB97M-V in C-PCM": 48.4}, "energy_without_thermal_terms_by_ωB97M-V_kJ_per_mol": -34.2, "centre": "Si2", "centre's_charge": 1.97, "centre's_neighbours": [{"atoms": "Si2–O7", "group": "OH(Si), which leaves", "length_ang": 1.905, "bond_order": 0.39, "charge": -0.86, "hydrogen_bonds_accepted": 0}, {"atoms": "Si2–F1", "group": "F", "length_ang": 1.679, "bond_order": 0.54, "charge": -0.62, "hydrogen_bonds_accepted": 0, "angle_from_the_leaving_atom": 175}, {"atoms": "Si2–O3", "group": "O(Si)", "length_ang": 1.646, "bond_order": 0.68, "charge": -1.01, "hydrogen_bonds_accepted": 0, "angle_from_the_leaving_atom": 85}, {"atoms": "Si2–O5", "group": "O(Si)", "length_ang": 1.635, "bond_order": 0.71, "charge": -1.01, "hydrogen_bonds_accepted": 0, "angle_from_the_leaving_atom": 90}, {"atoms": "Si2–F9", "group": "F", "length_ang": 1.631, "bond_order": 0.6, "charge": -0.58, "hydrogen_bonds_accepted": 0, "angle_from_the_leaving_atom": 86}]}, {"point": "saddle 5", "what": "Between the two ends of its descents, Si2–O7 breaks.", "unstable_mode_per_cm": "152i", "that_mode_mostly_changes": ["Si2–O7"], "free_energy_at_25_C_kJ_per_mol": {"ωB97M-V": 49.3, "PBE0-D3(BJ)": 58.1, "r²SCAN-D4": 47.2, "LC-ωPBE-D3(BJ)": 57.6, "CCSD(T)": 58.8, "ωB97M-V in C-PCM": 58.7}, "energy_without_thermal_terms_by_ωB97M-V_kJ_per_mol": -28.9, "centre": "Si2", "centre's_charge": 2.01, "centre's_neighbours": [{"atoms": "Si2–O7", "group": "OH(Si), which leaves", "length_ang": 2.28, "bond_order": 0.2, "charge": -0.87, "hydrogen_bonds_accepted": 0}, {"atoms": "Si2–F1", "group": "F", "length_ang": 1.637, "bond_order": 0.59, "charge": -0.6, "hydrogen_bonds_accepted": 0, "angle_from_the_leaving_atom": 176}, {"atoms": "Si2–O3", "group": "O(Si)", "length_ang": 1.616, "bond_order": 0.72, "charge": -1.01, "hydrogen_bonds_accepted": 0, "angle_from_the_leaving_atom": 80}, {"atoms": "Si2–O5", "group": "O(Si)", "length_ang": 1.611, "bond_order": 0.76, "charge": -1.01, "hydrogen_bonds_accepted": 0, "angle_from_the_leaving_atom": 83}, {"atoms": "Si2–F9", "group": "F", "length_ang": 1.608, "bond_order": 0.63, "charge": -0.57, "hydrogen_bonds_accepted": 0, "angle_from_the_leaving_atom": 80}]}, "the products' complex"], "barrier_at_25_C_kJ_per_mol": {"ωB97M-V": 57.3, "PBE0-D3(BJ)": 58.1, "r²SCAN-D4": 48.3, "LC-ωPBE-D3(BJ)": 58.5, "CCSD(T)": 69.3, "ωB97M-V in C-PCM": 64.4}}, "a_third_path": {"mechanism": "associative: the centre takes a new group, and the bond breaks afterwards", "points": ["the reactants' complex", "saddle 1", "intermediate 1", {"point": "saddle 6", "what": "Between the two ends of its descents, Si2–O7 breaks and H29 moves from F10 to O7.", "unstable_mode_per_cm": "158i", "that_mode_mostly_changes": ["Si2–O7"], "free_energy_at_25_C_kJ_per_mol": {"ωB97M-V": 58.3, "PBE0-D3(BJ)": 65.2, "r²SCAN-D4": 53.6, "LC-ωPBE-D3(BJ)": 67.5, "CCSD(T)": 68.7, "ωB97M-V in C-PCM": 60.5}, "energy_without_thermal_terms_by_ωB97M-V_kJ_per_mol": -26.3, "centre": "Si2", "centre's_charge": 2.01, "centre's_neighbours": [{"atoms": "Si2–O7", "group": "OH(Si), which leaves", "length_ang": 2.303, "bond_order": 0.19, "charge": -0.89, "hydrogen_bonds_accepted": 0}, {"atoms": "Si2–F1", "group": "F", "length_ang": 1.636, "bond_order": 0.59, "charge": -0.6, "hydrogen_bonds_accepted": 0, "angle_from_the_leaving_atom": 177}, {"atoms": "Si2–O3", "group": "O(Si)", "length_ang": 1.616, "bond_order": 0.72, "charge": -1.01, "hydrogen_bonds_accepted": 0, "angle_from_the_leaving_atom": 80}, {"atoms": "Si2–O5", "group": "O(Si)", "length_ang": 1.613, "bond_order": 0.75, "charge": -1.01, "hydrogen_bonds_accepted": 0, "angle_from_the_leaving_atom": 82}, {"atoms": "Si2–F9", "group": "F", "length_ang": 1.603, "bond_order": 0.64, "charge": -0.57, "hydrogen_bonds_accepted": 0, "angle_from_the_leaving_atom": 80}], "other_changing_bonds": [{"atoms": "O7–H29", "length_ang": 1.037, "bond_order": 0.63}, {"atoms": "F10–H29", "length_ang": 1.414, "bond_order": 0.2}]}, "the products' complex"], "barrier_at_25_C_kJ_per_mol": {"ωB97M-V": 58.3, "PBE0-D3(BJ)": 65.2, "r²SCAN-D4": 53.6, "LC-ωPBE-D3(BJ)": 67.5, "CCSD(T)": 68.7, "ωB97M-V in C-PCM": 60.5}}, "net_reaction": {"about": "That bond's reaction with the neutral reagent, between separate molecules in the continuum with no explicit water, each at 1 mol/L but for water, which is pure. Against eight measured equilibria, ωB97M-V's net reactions are 28 kJ/mol (109%) too favourable for the four in which HF replaces a borate's OH, and 6 (47%) off on average for the rest. Against the NBS tables (Wagman et al., J. Phys. Chem. Ref. Data 11, Suppl. 2, 1982), ωB97M-V in SMD hydrates a lone HF 14 kJ/mol (43%) too weakly, and a water 4 kJ/mol (16%) too strongly, which by itself makes the side with HF too high.", "smiles": "F + F[Si](O[SiH3])(O[SiH3])O[SiH3] >> F[Si](F)(O[SiH3])O[SiH3] + O[SiH3]", "free_energy_at_25_C_kJ_per_mol": {"ωB97M-V": -23.7, "PBE0-D3(BJ)": -21.8, "r²SCAN-D4": -26.6, "LC-ωPBE-D3(BJ)": -19.7, "CCSD(T)": -23.1, "ωB97M-V in C-PCM": -20.4}, "energy_without_thermal_terms_by_ωB97M-V_kJ_per_mol": -16.1}, "other_saddles_or_held_points": {"about": "These are the structures' own B3LYP-D4 energies, with no thermal terms, above the reactants' complex. None is on the paths above.", "list": [{"between": ["intermediate 2", "an adduct"], "is_a_saddle": true, "energy_kJ_per_mol": 0.4, "changing_bonds_ang": ["O–H 1.27", "O–H 1.15"]}, {"between": ["intermediate 1", "an adduct"], "is_a_saddle": true, "energy_kJ_per_mol": 29.6, "changing_bonds_ang": ["Si–F 2.23", "F–H 1.13", "O–H 1.22"]}, {"between": ["intermediate 1", "an adduct"], "is_a_saddle": true, "energy_kJ_per_mol": 60.0, "changing_bonds_ang": ["O–H 1.02", "F–H 2.85", "O–H 1.53"]}]}, "starts_in_the_search": 8328, "series": ["Si–OSiH₃, with F or OSiH₃ on the centre, in which what changes is the number of OSiH₃ groups on the centre", "Si(OSiH₃)₂R–OSiH₃, in which what changes is the group R on the centre", "Si(OSiH₃)₂F–OSiH₃ with each etchant"], "structures_ang": {"the separate cluster": ["F -1.086 2.367 -0.563", "Si -0.433 0.937 -0.238", "O 0.934 1.213 0.558", "Si 2.558 0.988 0.772", "O -1.490 0.125 0.658", "Si -1.911 -0.629 2.069", "O -0.168 0.209 -1.644", "Si -0.313 -1.086 -2.662", "H 3.202 2.317 0.859", "H 2.765 0.236 2.030", "H 3.104 0.226 -0.376", "H -2.403 -1.984 1.737", "H -2.980 0.158 2.723", "H -0.724 -0.715 2.952", "H 1.004 -1.755 -2.765", "H -0.735 -0.583 -3.988", "H -1.322 -2.026 -2.122"], "the reactants' complex": ["F 2.000 -3.035 0.996", "Si 1.013 -1.890 0.443", "O 1.546 -0.509 1.088", "Si 2.240 0.955 0.721", "O -0.444 -2.283 0.987", "Si -2.069 -2.458 0.745", "O 1.149 -1.934 -1.156", "Si 0.699 -1.506 -2.687", "F -0.849 0.299 -0.606", "F -1.661 1.377 1.241", "O -0.412 0.251 3.355", "O -0.180 2.492 -2.060", "O -1.073 3.879 0.256", "H 1.356 2.035 1.203", "H 3.545 1.023 1.418", "H 2.442 1.058 -0.741", "H -2.359 -2.544 -0.704", "H -2.790 -1.321 1.352", "H -2.477 -3.717 1.411", "H -0.758 -1.680 -2.864", "H 1.422 -2.413 -3.608", "H 1.096 -0.109 -2.958", "H -1.250 0.803 0.298", "H -0.900 0.681 2.616", "H 0.334 -0.180 2.909", "H -0.374 1.642 -1.604", "H 0.782 2.489 -2.181", "H -1.317 3.053 0.725", "H -0.711 3.544 -0.592"], "saddle 1": ["F 0.951 2.477 -2.580", "Si 0.754 1.462 -1.310", "O 0.986 0.043 -2.056", "Si 1.214 -1.551 -1.673", "O 1.926 2.003 -0.330", "Si 2.500 1.697 1.193", "O -0.762 1.806 -0.858", "Si -2.104 2.669 -1.263", "F -2.972 -0.744 -1.500", "F 0.549 -0.037 0.517", "O -1.960 -0.612 0.687", "O 1.068 -1.997 2.155", "O -1.466 -3.008 1.951", "H 2.366 -1.740 -0.767", "H 1.535 -2.203 -2.969", "H -0.006 -2.186 -1.134", "H 1.469 1.887 2.236", "H 3.145 0.371 1.298", "H 3.550 2.728 1.402", "H -2.534 2.344 -2.644", "H -3.174 2.326 -0.302", "H -1.807 4.121 -1.175", "H 0.930 -1.216 1.553", "H -2.533 -0.699 -0.577", "H -1.006 -0.321 0.600", "H 1.242 -1.616 3.029", "H -0.518 -2.740 2.068", "H -1.441 -3.763 1.343", "H -1.903 -1.504 1.109"], "intermediate 1": ["F 0.575 -1.859 0.761", "Si 0.040 -0.826 -0.565", "O 0.096 -2.131 -1.591", "Si 0.503 -3.716 -1.406", "O -1.355 -0.492 0.301", "Si -1.897 -1.074 1.756", "O 1.403 0.121 -0.335", "Si 2.690 -0.059 0.694", "F -0.474 0.184 -1.817", "F 0.043 2.537 2.448", "O -2.750 1.784 -0.434", "O 1.348 2.666 -1.414", "O -0.659 3.371 0.283", "H 1.912 -3.873 -0.972", "H 0.343 -4.353 -2.736", "H -0.390 -4.403 -0.442", "H -2.084 -2.543 1.715", "H -0.993 -0.708 2.869", "H -3.214 -0.430 1.979", "H 3.597 1.079 0.404", "H 2.279 0.010 2.114", "H 3.415 -1.325 0.436", "H 1.353 1.713 -1.163", "H -2.938 1.828 -1.384", "H 0.059 3.171 -0.373", "H 1.074 2.681 -2.344", "H -0.250 2.877 1.536", "H -1.443 2.840 -0.015", "H -2.282 0.927 -0.305"], "saddle 2": ["F -0.261 -0.551 2.484", "Si 0.100 -0.211 0.861", "O 1.118 -1.563 0.592", "Si 0.753 -3.137 0.325", "O -1.380 -0.942 0.374", "Si -2.794 -1.361 1.065", "O 0.256 0.504 -0.716", "Si -0.784 0.335 -1.976", "F 1.348 0.785 1.397", "F -1.083 1.527 1.288", "O 3.344 -0.698 -0.850", "O 1.766 2.691 -0.933", "O -0.140 3.579 0.625", "H -0.129 -3.691 1.384", "H 2.031 -3.894 0.332", "H 0.097 -3.349 -0.991", "H -2.643 -2.485 2.026", "H -3.438 -0.230 1.783", "H -3.711 -1.804 -0.017", "H -0.199 1.140 -3.084", "H -0.903 -1.062 -2.461", "H -2.139 0.878 -1.709", "H 1.340 1.793 -0.855", "H 2.561 -0.980 -0.326", "H 0.632 3.358 0.008", "H 2.604 2.624 -0.450", "H -0.643 2.504 0.962", "H -0.778 4.091 0.102", "H 3.075 0.148 -1.238"], "intermediate 2": ["F -2.095 1.513 0.821", "Si -0.896 0.368 0.494", "O -1.670 -0.272 -0.919", "Si -3.194 -0.553 -1.415", "O 0.053 1.480 -0.468", "Si -0.152 1.862 -2.048", "O 0.431 -0.987 0.163", "Si 0.189 -2.272 -0.898", "F -1.674 -0.773 1.492", "F 0.031 0.838 1.854", "O 2.603 1.948 0.341", "O 1.582 -0.464 3.647", "O 2.758 -0.654 1.132", "H -3.947 0.709 -1.640", "H -3.129 -1.292 -2.702", "H -3.964 -1.376 -0.445", "H -1.534 2.302 -2.366", "H 0.760 3.003 -2.329", "H 0.219 0.760 -2.971", "H 1.359 -3.152 -0.654", "H -1.045 -3.006 -0.560", "H 0.202 -1.848 -2.311", "H 0.892 -0.029 3.100", "H 2.609 2.582 1.074", "H 1.182 -1.298 3.938", "H 2.546 -0.666 2.094", "H 2.858 0.307 0.908", "H 1.379 -0.864 0.563", "H 1.645 1.831 0.105"], "saddle 3": ["F -0.132 -0.063 -1.456", "Si 0.543 -0.890 -0.126", "O -0.936 -1.669 0.089", "Si -1.401 -2.879 1.094", "O 1.502 -1.947 -0.975", "Si 1.545 -2.540 -2.501", "O -0.957 0.929 1.218", "Si -2.584 0.800 0.958", "F 1.035 -1.345 1.423", "F 1.550 0.444 0.044", "O 0.091 2.641 -1.902", "O 2.558 2.392 1.687", "O 0.086 3.362 0.772", "H -2.755 -3.311 0.665", "H -0.481 -4.042 1.000", "H -1.477 -2.451 2.512", "H 0.213 -3.048 -2.917", "H 2.518 -3.659 -2.528", "H 1.981 -1.503 -3.471", "H -3.093 -0.366 1.712", "H -3.259 2.027 1.464", "H -2.927 0.651 -0.477", "H -0.566 1.840 1.091", "H 0.921 2.803 -2.376", "H 2.526 2.168 2.629", "H 2.293 1.573 1.224", "H 0.160 3.222 -0.202", "H 0.988 3.190 1.122", "H 0.061 1.670 -1.771"], "the products' complex": ["F 0.851 -3.035 2.304", "Si 0.631 -1.736 1.328", "O 1.558 -1.576 -0.052", "Si 3.112 -1.034 -0.269", "O -0.511 -0.602 1.705", "Si -0.489 0.831 2.519", "O -0.651 1.509 -1.105", "Si 0.338 2.828 -1.021", "F 1.832 -0.910 2.249", "F -0.524 -2.649 0.462", "O -2.456 -1.827 -1.309", "O -0.045 -0.797 -2.250", "O -3.167 0.710 -0.400", "H 3.251 0.397 0.084", "H 3.398 -1.202 -1.714", "H 4.071 -1.845 0.517", "H 0.514 1.765 1.959", "H -0.200 0.616 3.959", "H -1.836 1.430 2.385", "H 1.681 2.468 -0.504", "H -0.315 3.791 -0.106", "H 0.505 3.457 -2.358", "H -0.928 -1.207 -2.088", "H -2.794 -0.962 -0.975", "H 0.526 -1.196 -1.560", "H -0.356 0.671 -1.573", "H -2.296 1.115 -0.624", "H -3.808 1.154 -0.976", "H -1.893 -2.165 -0.585"], "saddle 4": ["F 1.923 -1.953 1.273", "Si 1.312 -1.700 -0.219", "O -0.292 -1.969 -0.405", "Si -1.747 -1.239 -0.632", "O 2.204 -1.008 -1.423", "Si 3.114 -1.508 -2.707", "O 0.995 0.065 0.347", "Si 1.604 1.445 -0.403", "F 1.739 -3.265 -0.675", "F -1.945 1.953 2.248", "O -2.026 2.912 -0.195", "O -0.135 0.295 2.490", "O -4.268 0.746 2.390", "H -2.601 -2.167 -1.409", "H -2.386 -0.957 0.674", "H -1.587 0.029 -1.387", "H 4.283 -2.295 -2.247", "H 3.581 -0.283 -3.396", "H 2.299 -2.323 -3.639", "H 3.081 1.448 -0.410", "H 1.121 2.558 0.445", "H 1.058 1.583 -1.768", "H -3.385 1.198 2.337", "H -1.979 2.533 0.722", "H -1.887 2.155 -0.781", "H 0.494 0.185 1.336", "H 0.478 0.605 3.174", "H -4.165 -0.046 1.843", "H -0.884 1.002 2.415"], "intermediate 3": ["F -2.632 -1.815 -0.088", "Si -1.229 -0.906 -0.243", "O -0.662 -1.786 -1.513", "Si -1.105 -3.122 -2.378", "O -0.730 -1.197 1.286", "Si 0.638 -1.281 2.202", "O 0.304 0.184 -0.547", "Si 1.450 -0.077 -1.760", "F -2.102 0.448 -0.495", "F 0.399 2.298 0.574", "O -1.305 3.206 -1.336", "O -1.447 2.183 2.532", "O 2.800 2.367 1.768", "H -1.231 -4.299 -1.487", "H -2.388 -2.885 -3.079", "H -0.030 -3.358 -3.369", "H 1.760 -1.833 1.406", "H 0.349 -2.177 3.344", "H 1.006 0.061 2.710", "H 2.413 1.035 -1.585", "H 0.837 0.007 -3.101", "H 2.134 -1.367 -1.553", "H -0.645 3.009 -0.636", "H -1.819 2.385 -1.379", "H -1.066 1.626 3.226", "H 2.791 1.602 2.362", "H -0.753 2.219 1.835", "H 1.915 2.348 1.336", "H 0.349 1.125 -0.031"], "saddle 5": ["F -2.854 -1.736 -0.526", "Si -1.401 -1.003 -0.350", "O -0.483 -1.937 -1.297", "Si -0.474 -3.326 -2.197", "O -1.250 -1.086 1.252", "Si -0.112 -1.018 2.457", "O 0.579 0.118 -0.199", "Si 1.940 -0.345 -1.039", "F -1.843 0.418 -0.958", "F 0.390 2.518 0.429", "O -0.433 2.908 -2.082", "O -2.002 2.484 1.593", "O 2.274 2.621 2.287", "H 0.892 -3.477 -2.742", "H -0.813 -4.480 -1.332", "H -1.457 -3.214 -3.299", "H 1.087 -1.798 2.080", "H -0.748 -1.631 3.646", "H 0.254 0.380 2.764", "H 2.360 -1.688 -0.586", "H 3.006 0.640 -0.734", "H 1.701 -0.359 -2.500", "H -0.985 2.117 -2.177", "H -0.103 2.842 -1.155", "H -1.112 2.501 1.165", "H 2.074 1.865 2.858", "H -2.556 1.989 0.972", "H 1.566 2.596 1.597", "H 0.504 1.099 0.074"], "saddle 6": ["F -2.274 -2.125 0.005", "Si -0.871 -1.281 0.011", "O 0.049 -2.215 -0.933", "Si 0.109 -3.649 -1.757", "O -0.592 -1.230 1.599", "Si 0.653 -1.058 2.682", "O 1.041 -0.001 -0.057", "Si 2.362 -0.411 -0.970", "F -1.451 0.053 -0.663", "F 0.646 2.349 0.511", "O -0.457 3.147 -1.724", "O -1.571 2.334 1.919", "O -2.950 3.189 -0.398", "H 1.450 -3.738 -2.372", "H -0.099 -4.773 -0.815", "H -0.938 -3.667 -2.805", "H 1.850 -1.794 2.219", "H 0.168 -1.653 3.949", "H 0.968 0.368 2.901", "H 2.925 -1.692 -0.487", "H 3.377 0.661 -0.812", "H 2.021 -0.533 -2.408", "H 0.014 2.885 -0.888", "H -0.103 4.019 -1.954", "H -0.707 2.303 1.427", "H -2.591 2.881 0.464", "H -1.774 1.410 2.129", "H -2.148 3.227 -0.964", "H 0.893 0.995 0.188"]}, "run_times": ["search by a learned potential (OrbMol-v2) plus a model of solvation (29 atoms): 901 s on 32 vCPUs (AMD EPYC).", "convergence of saddles, with the descents to their ends, by B3LYP-D4 in C-PCM water, in PySCF, 10 runs (29 atoms): 692 to 2,187 s each on 16 vCPUs (AMD EPYC, Intel Xeon).", "relaxation of the lowest candidates by B3LYP-D4 in C-PCM water, in PySCF, 5 runs (29 atoms): 204 to 607 s each on 16 vCPUs (AMD EPYC).", "vibrations by B3LYP-D4 in C-PCM water, in PySCF, 11 runs (29 atoms): 709 to 1,149 s each on 32 vCPUs (AMD EPYC, Intel Xeon).", "def2-TZVPD single points in PySCF, in four functionals in SMD water, and in ωB97M-V also in C-PCM and a vacuum, 13 runs (29 atoms): 536 to 934 s each on 8 vCPUs (AMD EPYC, Intel Xeon).", "search by a learned potential (OrbMol-v2) plus a model of solvation, 3 runs (12 to 17 atoms): 125 to 333 s each on 16 vCPUs (AMD EPYC).", "relaxation of the lowest candidates by B3LYP-D4 in C-PCM water, in PySCF (17 atoms): 213 s on 8 vCPUs (AMD EPYC).", "vibrations by B3LYP-D4 in C-PCM water, in PySCF, 2 runs (13 to 17 atoms): 110 to 227 s each on 16 vCPUs (AMD EPYC, Intel Xeon).", "relaxation of the lowest candidates by B3LYP-D4 in C-PCM water, in PySCF, 4 runs (2 to 13 atoms): 12 to 272 s each on 4 vCPUs (AMD EPYC).", "vibrations by B3LYP-D4 in C-PCM water, in PySCF, 3 runs (2 to 12 atoms): 7 to 189 s each on 4 vCPUs (AMD EPYC).", "search by a learned potential (OrbMol-v2) plus a model of solvation, 2 runs (2 to 6 atoms): 11 to 18 s each on 4 vCPUs (AMD EPYC).", "def2-TZVPD single points in PySCF, in four functionals in SMD water, and in ωB97M-V also in C-PCM and a vacuum, 5 runs (2 to 17 atoms): 11 to 256 s each on 4 vCPUs (AMD EPYC, Intel Xeon)."]}